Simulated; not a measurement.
{"title": "The residual resistivity of RuAl (CsCl type) with Zr on sites of Al, 11.8 for each 100 of all its sites, which is 24% of its Al sites", "composition, at.%": {"Ru": 50.0, "Al": 38.2, "Zr": 11.8}, "the perfect crystal": "RuAl (CsCl type), Pm-3m (221)", "series": ["The residual resistivity of RuAl (CsCl type) with Zr on sites of Al", "The residual resistivity of RuAl (CsCl type) with defects, about 12 for each 100 of all the crystal's sites", "The residual resistivity of aluminides with Zr on sites of Al, about 12 for each 100 of all the crystal's sites"], "method": "The Kubo–Greenwood formula, summed by our own script on the levels and velocities of plane-wave PAW DFT in VASP 6.6.1, in r²SCAN, PBEsol and LDA, all on structures that PBEsol relaxed at 400 eV on 2×2×2 k-points. Each method has one self-consistent run on each cell, on 8 other inequivalent k-points, at 400 eV, with a Gaussian smearing of 0.1 eV and the PBE PAW datasets Al, Zr_sv and Ru. The runs have no spin, and no moments were tried. A periodic cell conducts perfectly by itself, so each one's conductivity, as a mean over directions, was summed with an added scattering rate η of 0.1 to 0.5 eV (a Lorentzian's half width), and fitted to 1/(ρ + aη) + cη. The result is the cells' mean ρ, and the extrapolation is our own. The atoms are at rest, so it leaves out phonons, as well as grain boundaries, surfaces, spin–orbit coupling and localisation beyond the cell.", "structures found by": "Three supercells of different shapes each had 106 Ru and 106 Al sites. In each, 25 random Al atoms were replaced by Zr. Each cell was shaken and relaxed on the learned potential PET-MAD, and PBEsol then relaxed its atoms and its cell. The disorder is frozen in, and wasn't annealed. We didn't calculate whether the crystal would hold so much, or would hold it in this form, so a real film may instead have other defects, clusters or a second phase.", "our tests": "We compared about 680 of our results with about 3 defects for each 100 sites, in PBEsol, with the dilute limit by another method and program, which they needn't match exactly. In hosts with ample carriers, about 530 defects with no spin gave a median of 0.99 times that limit, with four fifths between 0.78 and 1.22 times, and all between 0.3 and 2.5. Another 70 weak scatterers, whose limit is under 5 µΩ·cm, gave 0.8 to 2.3 times, and 34 that were run with spin 0.2 to 1.9. In semimetals and other hosts with few carriers, 46 gave 0.1 to 3.3 times. That leaves out the cases that we call unresolved and ten whose guests lay in another place, and no larger amount was compared. The functionals share these errors, so their spread is no bound on them.", "lab check": "This method narrowly passed its lab check on crystals. r²SCAN (or PBEsol, for three with moments) was off by a factor of 1.32 on average, where our limit for passing is 1.35, against the measured residual resistivities of 21 crystals with 2 to 26% of vacancies or solutes. It gave 0.6 to 1.3 times the measured value, but 3.5 times for one nitride whose perfect crystal is unstable. It put in the right order all ten pairs that differ only in amount, and whose measured values differ by over 20%. None had interstitials or exchanged atoms, and none was of NiAl, TiN, Ru, Mo, Rh or Ir.", "results": {"r²SCAN": {"the residual resistivity, in µΩ·cm": 47.5, "the same from each cell alone, µΩ·cm": [46.5, 48.8, 47.0], "the same from η of 0.2 to 0.6 eV, µΩ·cm": 49.8, "the same for the perfect crystal, which should give zero, µΩ·cm": 0.2, "states at the Fermi level, per eV and atom": 0.72, "the perfect crystal's states there": 0.78}, "PBEsol": {"the residual resistivity, in µΩ·cm": 47.8, "the same from each cell alone, µΩ·cm": [47.7, 48.6, 47.1], "the same from η of 0.2 to 0.6 eV, µΩ·cm": 50.1, "the same for the perfect crystal, which should give zero, µΩ·cm": 0.2, "states at the Fermi level, per eV and atom": 0.78, "the perfect crystal's states there": 0.81}, "LDA": {"the residual resistivity, in µΩ·cm": 47.9, "the same from each cell alone, µΩ·cm": [47.8, 48.6, 47.3], "the same from η of 0.2 to 0.6 eV, µΩ·cm": 50.2, "the same for the perfect crystal, which should give zero, µΩ·cm": 0.2, "states at the Fermi level, per eV and atom": 0.78, "the perfect crystal's states there": 0.81}}, "the methods' range, as % of their mean": 1, "the resistivity over the number of defects for each 100 of all the sites, µΩ·cm": {"r²SCAN": 4.0, "PBEsol": 4.1, "LDA": 4.1}, "the relaxed cells, in PBEsol": {"density, g/cm³": 8.43, "the perfect crystal's density, g/cm³": 8.06, "swelling over the perfect crystal with as many sites, % by volume (unsure by 0.5 points or more)": 6.9, "the largest principal strain of any cell against the perfect crystal, at equal volumes, % (unsure by up to 2 points)": 0.1, "rms move of the atoms from their sites, Å": 0.08, "shortest and typical distance from an atom of the first element to the nearest of the second, Å": {"Zr–Zr": [3.07, 3.16], "Zr–Al": [2.92, 2.99], "Zr–Ru": [2.58, 2.64], "Al–Al": [2.91, 2.99], "Al–Ru": [2.53, 2.58], "Ru–Ru": [2.81, 2.93]}}, "the first cell": {"vectors, Å": [[0.0, -12.188, 6.094], [3.039, -6.084, -12.168], [15.212, 3.046, 3.044]], "atoms, Å": [["Al", 4.6, -10.68, -7.65], ["Al", 4.62, -16.73, -4.53], ["Al", 4.62, -13.72, -4.56], ["Al", 4.55, -10.64, -1.46], ["Al", 4.53, -10.61, 1.51], ["Al", 4.51, -10.62, 4.55], ["Al", 4.58, -7.64, -4.52], ["Al", 4.56, -7.64, -1.43], ["Al", 4.52, -7.64, 1.51], ["Al", 4.55, -7.64, 4.52], ["Al", 4.58, -4.57, -7.67], ["Al", 4.56, -4.63, 1.54], ["Al", 7.6, -10.7, -7.65], ["Al", 4.53, -13.66, 1.53], ["Al", 4.56, -1.5, 1.53], ["Al", 7.61, -16.72, -4.55], ["Al", 7.59, -13.74, -4.55], ["Al", 7.63, -13.71, -1.52], ["Al", 7.63, -10.66, -4.56], ["Al", 7.61, -10.6, -1.48], ["Al", 7.62, -10.59, 1.54], ["Al", 7.64, -7.61, -7.64], ["Al", 7.64, -7.62, -1.46], ["Al", 7.62, -7.62, 1.54], ["Al", 7.58, -7.63, 4.54], ["Al", 7.62, -4.58, -7.62], ["Al", 7.63, -4.62, -1.47], ["Al", 7.65, -4.59, 1.54], ["Al", 7.63, -1.49, -1.48], ["Al", 10.66, -7.61, -7.66], ["Al", 10.67, -16.73, -4.53], ["Al", 10.67, -13.71, -1.52], ["Al", 10.64, -10.67, -4.57], ["Al", 10.68, -10.64, 1.53], ["Al", 10.67, -10.6, 4.54], ["Al", 10.65, -7.59, -4.57], ["Al", 10.67, -7.6, -1.45], ["Al", 10.68, -7.6, 1.51], ["Al", 10.65, -7.63, 4.49], ["Al", 13.7, -13.73, -4.55], ["Al", 10.7, -4.57, -7.64], ["Al", 10.7, -4.58, -4.56], ["Al", 10.68, -4.64, -1.49], ["Al", 10.64, -4.62, 1.49], ["Al", 10.64, -4.63, 4.55], ["Al", 10.68, -1.52, -1.52], ["Al", 10.66, -1.54, 1.5], ["Al", 13.66, -7.59, -7.6], ["Al", 10.65, 1.56, 1.52], ["Al", 13.67, -13.74, -1.48], ["Al", 13.68, -10.6, -1.5], ["Al", 13.66, -10.59, 1.55], ["Al", 13.67, -10.57, 4.59], ["Al", 13.66, -7.58, -4.59], ["Al", 13.65, -7.58, -1.47], ["Al", 13.66, -7.6, 1.6], ["Al", 13.69, -7.63, 4.52], ["Al", 13.7, -7.63, 7.61], ["Al", 13.67, -4.56, -7.6], ["Al", 13.63, -4.58, -4.58], ["Al", 13.64, -4.62, -1.47], ["Al", 13.64, -4.61, 1.56], ["Al", 13.7, -4.61, 4.54], ["Al", 13.67, -1.55, -4.55], ["Al", 13.64, -1.52, -1.52], ["Al", 16.7, -4.56, -7.63], ["Al", 16.69, -13.71, -1.52], ["Al", 16.67, -10.63, 1.55], ["Al", 1.49, -13.64, 1.5], ["Al", 16.69, -7.61, -1.47], ["Al", 1.47, -10.64, -1.46], ["Al", 1.53, -10.63, 1.47], ["Al", 1.55, -10.66, 4.56], ["Al", 16.69, -4.55, -4.59], ["Al", 1.5, -7.68, -1.48], ["Al", 1.54, -7.69, 1.54], ["Al", 4.61, -13.76, -7.61], ["Al", 1.51, -4.58, -1.48], ["Al", 1.55, -4.6, 1.53], ["Al", 1.51, -1.43, -1.51], ["Al", 4.6, -7.56, -10.66], ["Zr", 4.57, -13.67, -1.52], ["Zr", 4.6, -10.68, -4.53], ["Zr", 4.59, -7.61, -7.65], ["Zr", 4.56, -4.56, -4.59], ["Zr", 4.55, -4.63, -1.41], ["Zr", 4.54, -1.44, -1.48], ["Zr", 7.61, -10.62, 4.57], ["Zr", 7.63, -7.68, -4.55], ["Zr", 10.62, -13.72, -4.55], ["Zr", 7.73, -4.57, -4.54], ["Zr", 7.61, -4.6, 4.53], ["Zr", 7.57, -13.62, 1.54], ["Zr", 7.64, -1.52, 1.54], ["Zr", 10.66, -10.64, -1.49], ["Zr", 10.73, -1.53, -4.55], ["Zr", 13.62, -10.66, -4.56], ["Zr", 16.79, -10.75, -4.63], ["Zr", 13.66, -1.56, 1.45], ["Zr", 13.69, -1.54, 4.54], ["Zr", 13.67, 1.62, 1.53], ["Zr", 16.72, -10.67, -1.46], ["Zr", 16.71, -7.57, -4.51], ["Zr", 16.69, -4.66, -1.5], ["Zr", 16.68, -1.51, -4.64], ["Zr", 1.4, -4.52, -4.51], ["Ru", 0.1, -6.14, 3.01], ["Ru", 3.08, -18.2, -6.02], ["Ru", 3.12, -15.3, -6.06], ["Ru", 3.09, -15.26, -3.08], ["Ru", 3.1, -12.22, -6.1], ["Ru", 2.98, -12.13, -2.97], ["Ru", 3.0, -12.14, 0.03], ["Ru", 3.0, -12.12, 2.99], ["Ru", 3.07, -9.11, -9.19], ["Ru", 3.07, -9.14, -6.08], ["Ru", 3.05, -9.16, -2.93], ["Ru", 3.03, -9.14, 0.0], ["Ru", 3.04, -9.14, 3.04], ["Ru", 3.03, -6.09, -9.23], ["Ru", 3.02, -6.1, -6.1], ["Ru", 3.02, -6.15, -2.98], ["Ru", 2.98, -6.15, 0.07], ["Ru", 3.04, -6.12, 3.05], ["Ru", 3.0, -2.98, -6.08], ["Ru", 2.98, -2.97, -3.02], ["Ru", 2.99, -3.04, 0.08], ["Ru", 3.01, 0.07, 0.04], ["Ru", 6.09, -15.23, -6.08], ["Ru", 6.13, -15.25, -3.06], ["Ru", 6.13, -12.23, -6.11], ["Ru", 6.18, -12.17, -3.02], ["Ru", 6.09, -12.07, 0.0], ["Ru", 6.02, -12.09, 3.01], ["Ru", 6.13, -9.17, -9.18], ["Ru", 6.14, -9.2, -6.15], ["Ru", 6.09, -9.15, -2.93], ["Ru", 6.09, -9.13, 0.03], ["Ru", 6.04, -9.1, 3.0], ["Ru", 5.99, -9.14, 6.07], ["Ru", 6.14, -6.05, -9.17], ["Ru", 6.13, -6.08, -6.13], ["Ru", 6.1, -6.16, -2.97], ["Ru", 6.14, -6.15, 0.08], ["Ru", 6.04, -6.15, 3.0], ["Ru", 6.12, -3.05, -6.14], ["Ru", 6.11, -3.03, -2.98], ["Ru", 6.12, -3.08, 0.05], ["Ru", 6.0, -3.06, 3.03], ["Ru", 6.05, 0.07, 0.05], ["Ru", 9.09, -15.26, -2.99], ["Ru", 9.03, -12.19, -6.09], ["Ru", 9.05, -12.17, -3.02], ["Ru", 9.1, -12.15, 0.0], ["Ru", 9.19, -12.15, 3.08], ["Ru", 9.14, -9.15, -6.11], ["Ru", 9.15, -9.14, -3.02], ["Ru", 9.11, -9.09, 0.06], ["Ru", 9.17, -9.09, 3.0], ["Ru", 9.21, -9.13, 6.08], ["Ru", 9.1, -6.05, -9.1], ["Ru", 9.22, -6.11, -6.16], ["Ru", 9.21, -6.12, -2.96], ["Ru", 9.12, -6.1, 0.02], ["Ru", 9.17, -6.14, 3.0], ["Ru", 9.18, -3.05, -6.18], ["Ru", 9.17, -3.06, -2.92], ["Ru", 9.17, -3.09, -0.03], ["Ru", 9.24, -3.06, 3.04], ["Ru", 9.22, 0.02, 0.0], ["Ru", 12.21, -15.25, -3.01], ["Ru", 12.2, -12.26, -6.14], ["Ru", 12.21, -12.23, -2.98], ["Ru", 12.26, -12.16, 0.01], ["Ru", 12.22, -12.13, 3.11], ["Ru", 12.15, -9.06, -6.1], ["Ru", 12.15, -9.03, -3.04], ["Ru", 12.21, -9.08, 0.06], ["Ru", 12.16, -9.13, 3.04], ["Ru", 12.12, -9.07, 6.04], ["Ru", 12.22, -6.06, -9.1], ["Ru", 12.15, -6.09, -6.09], ["Ru", 12.16, -6.1, -3.04], ["Ru", 12.17, -6.1, 0.03], ["Ru", 12.16, -6.09, 3.06], ["Ru", 12.16, -6.18, 6.02], ["Ru", 12.2, -3.09, -6.11], ["Ru", 12.21, -3.1, -2.98], ["Ru", 12.11, -3.11, -0.04], ["Ru", 12.1, -3.13, 3.04], ["Ru", 12.11, 0.04, -0.07], ["Ru", 12.07, 0.02, 3.04], ["Ru", 15.16, -15.18, -2.99], ["Ru", 15.18, -12.26, -3.01], ["Ru", 15.08, -12.17, 0.01], ["Ru", 15.11, -12.1, 3.04], ["Ru", 15.15, -9.15, -6.13], ["Ru", 15.15, -9.08, -2.99], ["Ru", 15.15, -9.08, 0.06], ["Ru", 15.2, -9.13, 3.05], ["Ru", 15.26, -9.06, 6.04], ["Ru", 15.14, -6.03, -6.09], ["Ru", 15.09, -6.09, -3.03], ["Ru", 15.14, -6.15, 0.08], ["Ru", 15.19, -6.09, 3.06], ["Ru", 15.27, -6.17, 6.02], ["Ru", 15.16, -3.09, -6.13], ["Ru", 15.09, -3.08, -3.05], ["Ru", 15.16, -3.14, 0.04], ["Ru", 15.27, -3.13, 3.05], ["Ru", 15.2, 0.11, 0.0], ["Ru", 15.3, 0.04, 3.05]]}, "run_times": ["relaxations with the learned potential PET-MAD, and not DFT, 4 runs (212 atoms): 20 to 30 s each on 4 vCPUs (AMD EPYC).", "PBEsol relaxation, in VASP, 4 runs (212 atoms): 563 to 2,710 s each on 32 vCPUs (AMD EPYC, Intel Xeon).", "r²SCAN single point with optical matrix elements, in VASP, 6 runs (212 atoms): 1,900 to 6,117 s each on 32 vCPUs (AMD EPYC).", "PBEsol single point with optical matrix elements, in VASP, 6 runs (212 atoms): 965 to 4,091 s each on 32 vCPUs (AMD EPYC, Intel Xeon).", "LDA single point with optical matrix elements, in VASP, 6 runs (212 atoms): 1,950 to 3,161 s each on 32 vCPUs (AMD EPYC)."]}